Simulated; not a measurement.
{"film": "amorphous In–Zn oxide (In:Zn = 1:1)", "defect": "none", "method": "Plane-wave PAW DFT in VASP 6.6.1, with the potentials In_d, Ga_d_GW, Zn, O and H, at 450 eV, in a periodic amorphous cell of about 72 metal atoms, made self-consistent at the one k-point (¼, ¼, ¼). Each run begins with a rough one in PBEsol, which in a charged cell gives a BRMIX warning, as it starts from neutral atoms. Every run is a single point at a structure that r²SCAN relaxed in our DFT code, in a cell that a learned potential had quenched. The O K edge is the absorption of X-rays by one O's 1s electron, in the dipole approximation, as the mean of three polarisations. The cell is made self-consistent, without spin, with a whole 1s electron or half of one taken from that O and from the cell, in the meta-GGA r²SCAN or LAK. With that density held, the empty levels are found at four special k-points. A line's energy is its level, plus the cost in total energy of the whole hole in the same functional, plus one constant for each method, which puts crystalline ZnO's highest peak at 537.6 eV, the median of seven published spectra, which span 1.1 eV. Lines are Gaussians, 1 eV wide at half height, and there are no vibrations or excitations of a second electron. Everything is for 528 to 548 eV. The edge is where the cross-section first reaches 0.25 Mb, the mean energy is weighted by it, and a peak is a maximum that stands out by 3% of the highest. An initial-state shift is the depth of r²SCAN's 1s level with no hole, less the mean in the perfect cell. The O were drawn at random. In, Ga and Zn count as bonded to O within 2.65, 2.35 and 2.5 Å, and to H within 2.45, 2.2 and 2.25, and H to O within 1.3.", "film's_making": "The film is modelled by 7 cubic, periodic and stoichiometric cells of 162 atoms, with no surface and no hydrogen of their own. A learned potential cooled each from a melt, at 10 K/ps from 1,900 to 700 K, at no pressure. 5 more of this film's cells were dropped for beginning to crystallise. r²SCAN relaxed the cells to zero pressure, though a cube keeps a shear stress of about 1 GPa, and aged them: it put a vacancy (neutral, and +2) or a proton at each O, or a hydride beside each metal atom, relaxed, undid that and relaxed again, and kept any form that was over 0.04 eV lower with no O–O or metal–metal bond. A wider search can still find lower ones. A sputtered or ALD film isn't made so, and its structure may differ.", "known_errors": "At three sites in r²SCAN with a whole hole, a 3×3×3 mesh in place of the four k-points changed the cross-section by 1% on average, and moved the edge and peaks by at most 0.1 eV, though a faint peak can come or go. No larger cell was tried, and no second code has repeated a spectrum.", "lab_check": "Six measured peaks of crystalline β-Ga₂O₃, In₂O₃ and Mg(OH)₂ were compared with our nearest ones. On the scale that we had fixed beforehand, from the highest peaks of ZnO and MgO, r²SCAN's with a whole hole were 1.0 eV off on average, or 30% of the peaks' spacing, which misses our bar of 15%. That matched different peaks of MgO, so after seeing the spectra we set the scale here on ZnO alone. On it the miss is 0.5 eV (15%) with a whole hole in either functional, which is no fresh test. Half a hole does as well on the oxides, but gives no separate first peak in the hydroxide. The heights weren't checked, and we found no measured spectrum of a film like these or of a defect.", "series": "O K edges: perfect cells of amorphous In–Zn oxide (In:Zn = 1:1)", "cell": {"name": "cell 5", "atoms": "In36 Zn36 O90", "side_Å": 12.79, "film's_density_g/cm³": 6.32}, "atoms": [{"O": "atom 112", "neighbours_(and_how_many_O_each_metal_has)": "Zn at 1.90 Å (4 O), Zn at 1.91 Å (4 O), Zn at 1.94 Å (4 O), Zn at 2.36 Å (5 O)", "initial-state_shift_in_r²SCAN_eV": -0.57, "cross-section_in_Mb_at_every_0.5_eV_from_528_eV": {"r²SCAN, whole hole": "0.00 0.00 0.00 0.00 0.01 0.04 0.08 0.14 0.24 0.38 0.56 0.76 0.97 1.19 1.17 0.93 0.73 0.59 0.55 0.59 0.67 0.72 0.65 0.54 0.48 0.48 0.51 0.52 0.47 0.45 0.47 0.44 0.42 0.46 0.47 0.42 0.37 0.36 0.37 0.38 0.37"}, "peaks_in_eV_(and_Mb)": {"r²SCAN, whole hole": "534.7 (1.23), 538.4 (0.72), 541.3 (0.52), 544.8 (0.48)", "r²SCAN, half a hole": "534.8 (1.20), 538.3 (0.86), 540.9 (0.66), 544.5 (0.57)", "LAK, whole hole": "534.6 (1.15), 538.3 (0.71), 541.3 (0.51), 544.7 (0.47)"}, "edge_eV": {"r²SCAN, whole hole": 532.05, "r²SCAN, half a hole": 531.96, "LAK, whole hole": 531.88}, "mean_energy_eV": {"r²SCAN, whole hole": 538.76, "r²SCAN, half a hole": 538.98, "LAK, whole hole": 538.65}}, {"O": "atom 154", "neighbours_(and_how_many_O_each_metal_has)": "Zn at 1.95 Å (4 O), In at 2.10 Å (6 O), In at 2.12 Å (6 O), Zn at 2.34 Å (5 O)", "initial-state_shift_in_r²SCAN_eV": -0.11, "cross-section_in_Mb_at_every_0.5_eV_from_528_eV": {"r²SCAN, whole hole": "0.00 0.00 0.00 0.00 0.01 0.03 0.08 0.18 0.34 0.56 0.81 1.00 1.08 0.96 0.78 0.65 0.59 0.62 0.68 0.73 0.78 0.74 0.65 0.60 0.64 0.69 0.62 0.46 0.33 0.29 0.29 0.31 0.29 0.27 0.28 0.30 0.28 0.25 0.24 0.25 0.28"}, "peaks_in_eV_(and_Mb)": {"r²SCAN, whole hole": "533.9 (1.08), 538.1 (0.78), 540.5 (0.69), 545.5 (0.30)", "r²SCAN, half a hole": "533.9 (1.19), 538.0 (0.93), 540.4 (0.95)", "LAK, whole hole": "533.9 (1.05), 538.0 (0.75), 540.5 (0.66)"}, "edge_eV": {"r²SCAN, whole hole": 531.74, "r²SCAN, half a hole": 531.62, "LAK, whole hole": 531.69}, "mean_energy_eV": {"r²SCAN, whole hole": 538.11, "r²SCAN, half a hole": 538.3, "LAK, whole hole": 538.1}}, {"O": "atom 135", "neighbours_(and_how_many_O_each_metal_has)": "In at 2.12 Å (6 O), In at 2.18 Å (6 O), In at 2.27 Å (6 O), In at 2.45 Å (6 O)", "initial-state_shift_in_r²SCAN_eV": 0.31, "cross-section_in_Mb_at_every_0.5_eV_from_528_eV": {"r²SCAN, whole hole": "0.00 0.00 0.00 0.00 0.01 0.03 0.11 0.35 0.73 1.12 1.37 1.27 0.88 0.49 0.35 0.37 0.41 0.41 0.48 0.57 0.60 0.57 0.59 0.69 0.72 0.65 0.58 0.50 0.38 0.30 0.27 0.29 0.30 0.31 0.30 0.29 0.29 0.31 0.32 0.34 0.35"}, "peaks_in_eV_(and_Mb)": {"r²SCAN, whole hole": "533.1 (1.38), 539.8 (0.73)", "r²SCAN, half a hole": "533.3 (1.54), 537.6 (0.71), 539.5 (0.85)", "LAK, whole hole": "533.0 (1.33), 537.9 (0.57), 539.9 (0.70)"}, "edge_eV": {"r²SCAN, whole hole": 531.34, "r²SCAN, half a hole": 531.1, "LAK, whole hole": 531.28}, "mean_energy_eV": {"r²SCAN, whole hole": 537.97, "r²SCAN, half a hole": 537.94, "LAK, whole hole": 537.94}}, {"O": "atom 80", "neighbours_(and_how_many_O_each_metal_has)": "Zn at 1.93 Å (4 O), Zn at 1.97 Å (4 O), In at 2.11 Å (6 O), Zn at 2.11 Å (4 O)", "initial-state_shift_in_r²SCAN_eV": -0.01, "cross-section_in_Mb_at_every_0.5_eV_from_528_eV": {"r²SCAN, whole hole": "0.00 0.00 0.00 0.00 0.00 0.02 0.05 0.10 0.20 0.36 0.60 0.84 0.92 0.90 0.95 1.05 0.98 0.88 0.87 0.80 0.75 0.75 0.66 0.54 0.46 0.45 0.45 0.44 0.44 0.42 0.40 0.36 0.32 0.31 0.30 0.30 0.31 0.32 0.31 0.31 0.32"}, "peaks_in_eV_(and_Mb)": {"r²SCAN, whole hole": "535.5 (1.05)", "r²SCAN, half a hole": "536.6 (1.10), 538.3 (1.03)", "LAK, whole hole": "535.4 (1.01)"}, "edge_eV": {"r²SCAN, whole hole": 532.17, "r²SCAN, half a hole": 532.02, "LAK, whole hole": 532.1}, "mean_energy_eV": {"r²SCAN, whole hole": 538.4, "r²SCAN, half a hole": 538.64, "LAK, whole hole": 538.35}}, {"O": "atom 142", "neighbours_(and_how_many_O_each_metal_has)": "Zn at 1.97 Å (4 O), In at 2.07 Å (6 O), Zn at 2.08 Å (4 O), In at 2.31 Å (6 O)", "initial-state_shift_in_r²SCAN_eV": -0.09, "cross-section_in_Mb_at_every_0.5_eV_from_528_eV": {"r²SCAN, whole hole": "0.00 0.00 0.00 0.00 0.01 0.04 0.11 0.20 0.32 0.48 0.63 0.74 0.86 0.96 0.93 0.82 0.77 0.84 0.91 0.86 0.81 0.75 0.66 0.64 0.62 0.51 0.42 0.36 0.31 0.31 0.31 0.31 0.29 0.28 0.27 0.27 0.26 0.24 0.25 0.26 0.32"}, "peaks_in_eV_(and_Mb)": {"r²SCAN, whole hole": "534.6 (0.97), 537.0 (0.91)", "r²SCAN, half a hole": "534.9 (0.97), 537.7 (1.07)", "LAK, whole hole": "534.4 (0.96), 536.9 (0.89)"}, "edge_eV": {"r²SCAN, whole hole": 531.73, "r²SCAN, half a hole": 531.59, "LAK, whole hole": 531.64}, "mean_energy_eV": {"r²SCAN, whole hole": 538.09, "r²SCAN, half a hole": 538.31, "LAK, whole hole": 538.04}}, {"O": "atom 91", "neighbours_(and_how_many_O_each_metal_has)": "In at 2.06 Å (5 O), In at 2.08 Å (5 O), In at 2.36 Å (6 O), In at 2.51 Å (6 O)", "initial-state_shift_in_r²SCAN_eV": -0.08, "cross-section_in_Mb_at_every_0.5_eV_from_528_eV": {"r²SCAN, whole hole": "0.00 0.00 0.00 0.00 0.02 0.06 0.15 0.32 0.59 0.92 1.14 1.03 0.73 0.52 0.50 0.54 0.56 0.63 0.65 0.60 0.56 0.56 0.61 0.69 0.72 0.70 0.65 0.56 0.45 0.35 0.30 0.28 0.27 0.28 0.27 0.26 0.27 0.29 0.29 0.31 0.32"}, "peaks_in_eV_(and_Mb)": {"r²SCAN, whole hole": "533.1 (1.14), 536.8 (0.65), 540.0 (0.72)", "r²SCAN, half a hole": "533.1 (1.20), 536.5 (0.77), 540.2 (0.90)", "LAK, whole hole": "533.1 (1.08), 536.8 (0.63), 540.1 (0.70)"}, "edge_eV": {"r²SCAN, whole hole": 531.33, "r²SCAN, half a hole": 531.12, "LAK, whole hole": 531.29}, "mean_energy_eV": {"r²SCAN, whole hole": 538.08, "r²SCAN, half a hole": 538.14, "LAK, whole hole": 538.09}}, {"O": "atom 130", "neighbours_(and_how_many_O_each_metal_has)": "Zn at 1.97 Å (4 O), Zn at 2.02 Å (4 O), In at 2.15 Å (5 O), In at 2.32 Å (5 O)", "initial-state_shift_in_r²SCAN_eV": 0.17, "cross-section_in_Mb_at_every_0.5_eV_from_528_eV": {"r²SCAN, whole hole": "0.00 0.00 0.00 0.00 0.00 0.02 0.06 0.16 0.38 0.70 0.95 0.97 0.92 0.85 0.80 0.79 0.70 0.67 0.80 0.88 0.84 0.71 0.52 0.45 0.48 0.48 0.46 0.47 0.51 0.44 0.31 0.25 0.24 0.24 0.24 0.23 0.26 0.27 0.30 0.35 0.40"}, "peaks_in_eV_(and_Mb)": {"r²SCAN, whole hole": "533.3 (0.98), 537.5 (0.88), 542.0 (0.51)", "r²SCAN, half a hole": "533.7 (0.97), 535.1 (0.97), 537.8 (1.11), 541.7 (0.65)", "LAK, whole hole": "533.2 (1.00), 537.5 (0.84), 542.0 (0.49)"}, "edge_eV": {"r²SCAN, whole hole": 531.74, "r²SCAN, half a hole": 531.54, "LAK, whole hole": 531.67}, "mean_energy_eV": {"r²SCAN, whole hole": 538.07, "r²SCAN, half a hole": 538.25, "LAK, whole hole": 538.02}}, {"O": "atom 114", "neighbours_(and_how_many_O_each_metal_has)": "Zn at 1.99 Å (4 O), In at 2.10 Å (6 O), In at 2.23 Å (6 O), In at 2.28 Å (5 O)", "initial-state_shift_in_r²SCAN_eV": -0.02, "cross-section_in_Mb_at_every_0.5_eV_from_528_eV": {"r²SCAN, whole hole": "0.00 0.00 0.00 0.00 0.00 0.02 0.05 0.13 0.32 0.55 0.78 1.02 1.17 1.01 0.78 0.74 0.68 0.66 0.72 0.80 0.75 0.68 0.66 0.64 0.58 0.49 0.40 0.33 0.30 0.29 0.30 0.30 0.30 0.32 0.33 0.32 0.31 0.30 0.30 0.33 0.37"}, "peaks_in_eV_(and_Mb)": {"r²SCAN, whole hole": "534.0 (1.17), 537.6 (0.80)", "r²SCAN, half a hole": "533.9 (1.20), 537.3 (0.94)", "LAK, whole hole": "534.0 (1.13), 537.6 (0.76)"}, "edge_eV": {"r²SCAN, whole hole": 531.84, "r²SCAN, half a hole": 531.68, "LAK, whole hole": 531.82}, "mean_energy_eV": {"r²SCAN, whole hole": 538.19, "r²SCAN, half a hole": 538.33, "LAK, whole hole": 538.18}}], "mean_spectrum_of_those_atoms": {"cross-section_in_Mb_at_every_0.5_eV_from_528_eV": {"r²SCAN, whole hole": "0.00 0.00 0.00 0.00 0.01 0.03 0.09 0.20 0.39 0.63 0.85 0.95 0.94 0.86 0.78 0.74 0.68 0.66 0.71 0.73 0.72 0.68 0.63 0.60 0.59 0.56 0.51 0.46 0.40 0.36 0.33 0.32 0.31 0.31 0.31 0.30 0.29 0.29 0.30 0.32 0.34", "r²SCAN, half a hole": "0.00 0.00 0.00 0.01 0.03 0.07 0.14 0.26 0.42 0.63 0.84 0.98 0.97 0.90 0.88 0.84 0.79 0.82 0.85 0.87 0.89 0.84 0.79 0.79 0.76 0.72 0.67 0.58 0.50 0.45 0.41 0.38 0.37 0.37 0.36 0.34 0.33 0.33 0.34 0.36 0.39", "LAK, whole hole": "0.00 0.00 0.00 0.00 0.01 0.04 0.10 0.22 0.42 0.65 0.85 0.94 0.92 0.84 0.76 0.70 0.65 0.64 0.68 0.70 0.69 0.65 0.59 0.56 0.56 0.54 0.50 0.45 0.40 0.36 0.33 0.31 0.30 0.30 0.30 0.29 0.29 0.29 0.29 0.31 0.34"}, "peaks_in_eV_(and_Mb)": {"r²SCAN, whole hole": "533.7 (0.96), 537.5 (0.73)", "r²SCAN, half a hole": "533.7 (1.00), 537.9 (0.89)", "LAK, whole hole": "533.6 (0.95), 537.7 (0.70)"}, "edge_eV": {"r²SCAN, whole hole": 531.66, "r²SCAN, half a hole": 531.47, "LAK, whole hole": 531.59}, "mean_energy_eV": {"r²SCAN, whole hole": 538.21, "r²SCAN, half a hole": 538.36, "LAK, whole hole": 538.18}}, "run_times": ["r²SCAN ground state, with core levels and field gradients, in VASP (162 atoms): 1,143 s on 16 vCPUs (AMD EPYC).", "r²SCAN single point with a core hole, and its absorption at that density, in VASP, 8 runs (162 atoms): 1,280 to 2,625 s each on 16 vCPUs (AMD EPYC, Intel Xeon).", "r²SCAN single point with half a core hole, and its absorption at that density, in VASP, 8 runs (162 atoms): 1,317 to 2,683 s each on 16 vCPUs (AMD EPYC).", "LAK single point with a core hole, and its absorption at that density, in VASP, 8 runs (162 atoms): 1,276 to 2,624 s each on 16 vCPUs (AMD EPYC, Intel Xeon).", "LAK ground state, with core levels and field gradients, in VASP (162 atoms): 929 s on 16 vCPUs (AMD EPYC)."]}